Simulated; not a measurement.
{"formula": "Y3Co4", "space_group": "Immm", "property": "plasma frequency and Fermi velocity", "method": {"name": "r²SCAN", "program": "The DFT code and BoltzTraP2 26.3.1", "known_error": "In our tests on 28 metals, its plasma frequencies missed the measured ones by 13% in the median and were mostly too high, most of all in the magnets Fe and FeSn, at 1.7 and 2.6 times the measured."}, "notes": ["BoltzTraP2 interpolated the bands from 4521 irreducible k-points. The sums over the Fermi surface are at 300 K, without spin–orbit coupling. The plasma frequency is Drude's, unscreened. All electrons are taken to have one mean free path λ, which isn't calculated. Correlations that make electrons heavier are left out.", "These are the figures of the magnetic order that is given, and can change much with that order.", "The remaining notes are on the crystal's structure and ground state.", "r²SCAN puts the magnetic metals Cr, Fe and Co too low in energy beside many of their compounds, so one that has been made can seem unstable, most of all where that element is among its competing phases.", "r²SCAN can give a metal moments that are too large, or that the real one lacks, and can choose the wrong order."], "caution": "Some of these results are doubtful; see the notes after them.", "structure": {"cell": {"a": 3.91, "b": 4.113, "c": 16.833}, "sites": [["Y", "2a", 0, 0, 0], ["Y", "4j", 0.5, 0, 0.1864], ["Co", "4i", 0, 0, 0.4327], ["Co", "4j", 0.5, 0, 0.3679]], "relaxed_in": "r²SCAN", "starting_structure": "a calculated one from the Alexandria database"}, "values": {"plasma_frequency_eV": 1.11, "rms_fermi_velocity_1e5_m_per_s": 2.2, "resistivity_times_mean_free_path_1e-16_ohm_m2": 102, "lowest_plasma_frequency_eV": 0.71, "highest_plasma_frequency_eV": 1.57, "resistivity_times_mean_free_path_along_best_axis_1e-16_ohm_m2": 54.4, "resistivity_times_mean_free_path_along_worst_axis_1e-16_ohm_m2": 208}, "ground_state": {"method": "r²SCAN", "program": "dft", "energy_above_hull_meV_per_atom": 22, "magnetic_order": "antiferromagnetic"}, "notes_on_the_results": {"notes": ["The plasma frequency is 1.57 eV along a, 0.86 along c and 0.71 along b, with a root mean square of 1.11. On their own k-mesh, these sums have 0.19 states per eV and atom at the Fermi level.", "The resistivity times λ is 54.4 × 10⁻¹⁶ Ω m² along a, 158 along c and 208 along b, with a harmonic mean of 102.", "In this method it has few carriers, whose number rests on a slight overlap of the bands, so these figures are only rough.", "The remaining notes are on the crystal's structure and ground state.", "In its magnetic order, a distortion strains the crystal by up to 0.2% and shifts atoms by up to 0.03 Å, which is averaged out in the structure that is given."]}, "run_times": {"this_property": ["r²SCAN single point with band energies, 22 runs (14 atoms, 405 k-points, spin-polarised): from 58 s (bands at 86 k-points) to 2.6 min (bands at 411 k-points) on 16 vCPUs (AMD EPYC), summing to 30 min.", "BoltzTraP2, band interpolation and Boltzmann transport, 4 runs (14 atoms, 14 bands): from 5 s (86 irreducible k-points) to 13 s (1,513 irreducible k-points) on 4 vCPUs (AMD EPYC), summing to 29 s.", "BoltzTraP2, band interpolation and Boltzmann transport (14 atoms, 14 bands, 4,521 irreducible k-points): 51 s on 32 vCPUs (AMD EPYC).", "r²SCAN single point with band energies (14 atoms, 405 k-points, bands at 320 k-points, spin-polarised): 92 s on 16 vCPUs (AMD EPYC).", "Together these used 9.0 vCPU-hours."]}}